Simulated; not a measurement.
{"formula": "Ba3Ca2Ag3", "space_group": "Cmcm", "property": "orbital make-up of the electronic states", "method": {"name": "r²SCAN, with Löwdin's projections of the states", "program": "our DFT code", "known_error": "In our tests on 61 crystals, our DFT code and VASP agreed within 0.05 eV on a centre and 1 point on a share nine times in ten, but another choice of orbitals often changes a share by 10 to 60% of itself, and typically moves a centre by 0.1 eV, or by 0.3 for an early metal's d and 0.7 for a metal's p."}, "notes": ["Our DFT code projects the states on free atoms' orbitals, made orthogonal by Löwdin's method, and our own script averages over energy, so counts and shares are approximate."], "caution": "Some of these results are doubtful; see the notes after them.", "values": {"filled_shells": null, "shares_at_the_fermi_level_percent": null}, "structure": {"cell": {"a": 4.756, "b": 14.792, "c": 17.031}, "sites": [["Ba", "4c", 0, 0.1576, 0.25], ["Ba", "8f", 0, 0.445, 0.1205], ["Ca", "8f", 0, 0.2737, 0.578], ["Ag", "4c", 0, 0.8305, 0.25], ["Ag", "8f", 0, 0.0943, 0.0318]], "relaxed_in": "r²SCAN", "starting_structure": "a calculated one from the Alexandria database"}, "ground_state": {"method": "r²SCAN", "program": "our DFT code", "energy_above_hull_meV_per_atom": 23, "magnetic_order": "none"}, "notes_on_the_results": {"notes": ["A run for this analysis departs from the ground state's: a moment differs by 0.20 μB. So one of the two isn't converged, or they are in different states. For that reason its figures, which follow, don't count as the crystal's values. Filled states per atom, of the shells that this analysis covers, with their centre, and in brackets their mean energies around the 10% and the 90% mark: Ba 5p, 6.0 electrons at −14.54 eV (−14.68 to −14.43); Ag 4d, 9.9 electrons at −4.99 eV (−5.30 to −4.74). Energies are from the Fermi level, and states are counted down to −12 eV, or −17 for Ba 5p. A shell may have gaps between its marks, and a little weight in a distant band can pull either one far out.", "A run for this analysis departs from the ground state's: a moment differs by 0.20 μB. So one of the two isn't converged, or they are in different states. For that reason its figures, which follow, don't count as the crystal's values. States at the Fermi level, per eV and per atom of each element: Ba 5d 1.041, Ca 3d 0.499 and Ag 4d 0.030. So the states there are 50% Ba 5d, 16% Ca 3d, 1% Ag 4d and 33% in other orbitals. The d shells of Ba and Ca are wide enough to take in part of their neighbours' states, so their shares can be too high. All the states, of both spins, per eV and atom: 0.785 at the Fermi level. Below it they average 0.635 over 0.3 eV and 0.552 over 1.5 eV, and above it 1.002 and 1.289. Within 1.5 eV of the Fermi level, and averaged over about 0.1 eV, that density is highest (1.89) at +0.60 eV, and stays above half of that from +0.12 to +1.18 eV. It is lowest (0.41) at the lower end of that range.", "The remaining notes are on the crystal's structure and ground state.", "No moments are counted, by the atomic spheres and the net moment, but the run that gives the ground state's energy is spin-polarised, which the real crystal may not be. Its spin density's absolute value adds up to 0.13 μB per atom. Other results here may be for a state without spin."]}, "run_times": {"this_property": ["Our DFT code, r²SCAN single point with density of states, 8 runs (16 atoms, 900-point k-mesh for the density of states, spin-polarised): from 6.3 min (192 k-points) to 19 min (576 k-points) on 16 vCPUs (AMD EPYC), summing to 1.8 h.", "Of these, the runs added for the analysis of the shells (methods run: r²SCAN) used 14 vCPU-hours.", "Of these, the runs added for the analysis of the Fermi level (methods run: r²SCAN) used 15 vCPU-hours.", "A calculation may also rest on runs that weren't added for it."]}}